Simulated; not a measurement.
{"material": "amorphous Si₅₉N₃₆H₅ at 2.569 g/cm³", "nominal_atomic_percent": {"H": 5.0, "N": 36.0, "Si": 59.0}, "how_its_cells_were_made": "Learned potentials (NEPs) cooled 6 melts of about 103 atoms (starting temperature 3300 to 3900 K) at 7.7 to 34 K/ps, at the stated density. Of several coolings of each, the amorphous one of lowest energy was annealed by the learned potential PET-MAD. The amorphous ones were 6 from NEP89. VASP, in r²SCAN+rVV10 without spin, then relaxed each glass's atoms at 0 K. Springs hindered gas molecules from forming while it was hot. The density is an input. So fast a quench leaves far more dangling bonds than a real film has, and the composition may really crystallise or unmix.", "cells": 6, "density": {"method": "It's an input.", "g_per_cm3": 2.57}, "pressure": {"method": "The static pressure at that density, in r²SCAN+rVV10 by our DFT code.", "known_error": "It was within 1.5 GPa of VASP's in 19 films. It depends on the quench, and isn't a prediction of a deposited film's stress.", "gpa": -2.1}, "thermal_conductivity": {"method": "Calculated by the harmonic theory of Allen and Feldman, in r²SCAN+rVV10 without spin, by our plane-wave PAW DFT code. That relaxed each cell's atoms again at its volume, to 0.003 eV/Å, and found its force constants by perturbation theory, at 500 eV and the k-point (¼, ¼, ¼). They were interpolated to 4×4×4 wavevectors, with the long-ranged forces of the Born charges. Those forces are left out in cells 2, 4, 5 and 6, where the filled and empty levels at that k-point, which may be a defect's, lie within 0.5 eV, and the levels there are smeared by 0.05 eV. A mode's diffusivity sums its couplings to the others by the heat flux, and we gave that sum's delta function a Gaussian's standard deviation of 1.3 to 1.4 meV, which is four spacings of the lower half of the modes. The modes have Bose–Einstein statistics, and the structure is frozen at every temperature. Anharmonicity, the long free paths of sound waves, any electrons' heat and a film's interfaces are left out.", "known_error": "It failed its check, and can read far too low. For 17 films of silicon nitride, silicon and carbon at room temperature, it gave a median 0.7 of the measured value, and 0.4 to 1.0 for eight in ten. It told them apart no better than one constant does. Hydrogenated silicon came out at a third of the measured value, and a bulk diamond-like carbon at under a tenth. Three carbon films read 0.8 to 1.5 at room temperature, and 0.4 to 0.9 at 100 K.", "numerical_tests": "In tests on ten networks' cells, more k-points moved the value at 300 K by 1% or less, and the Born charges' forces by up to 3%. Twice the atoms raised silicon's by 11%. VASP's force constants, with our own sum, agreed within about 1% in one cell.", "cautions": ["Some of these results are doubtful; see the notes after them."], "at_300_k_w_per_m_k": 0.909, "its_standard_error_over_the_cells": 0.01, "by_cell_at_300_k_w_per_m_k": {"1": 0.961, "2": 0.894, "3": 0.863, "4": 0.932, "5": 0.898, "6": 0.906}, "thermal_diffusivity_at_300_k_mm2_per_s": 0.484, "by_temperature_w_per_m_k": {"100 K": 0.435, "150 K": 0.633, "200 K": 0.764, "250 K": 0.85, "300 K": 0.909, "400 K": 0.982, "500 K": 1.02, "600 K": 1.05}, "notes_on_the_results": {"cautions": ["In cell 1, halving or doubling the Gaussian changes the value at 300 K by 11%.", "In every cell, halving or doubling the Gaussian changes the value at 100 K by 12 to 22%."]}}, "minimum_thermal_conductivity": {"method": "Cahill and Pohl's formula, for comparison, with the speeds of sound from Voigt's averages of VASP's r²SCAN+rVV10 elastic constants. For those a learned potential proposed how the ions follow a strain.", "known_error": "For 17 films, the value at 300 K was a median 0.75 of the measured one, and 0.55 to 1.5 for eight in ten. It told them apart no better than one constant does.", "longitudinal_and_transverse_speeds_km_per_s": [8.57, 5.01], "at_300_k_w_per_m_k": 1.3, "at_high_temperature_w_per_m_k": 1.8}, "thermodynamics": {"method": "Our harmonic sums over the same r²SCAN+rVV10 modes of our DFT code, at constant volume.", "known_error": "They weren't checked against measurements. They leave out anharmonicity, expansion, the glass transition and the configurational entropy.", "heat_capacity_j_per_g_k": {"100 K": 0.222, "150 K": 0.387, "200 K": 0.527, "250 K": 0.641, "300 K": 0.731, "400 K": 0.858, "500 K": 0.938, "600 K": 0.99}, "vibrational_entropy_at_300_k_j_per_k_and_mole_of_atoms": 13.4, "zero_point_energy_mev_per_atom": 97.2}, "vibrations": {"method": "Our sums over the same harmonic r²SCAN+rVV10 modes and Allen–Feldman diffusivities of our DFT code, with the cells pooled. A participation ratio is 1 where all atoms share a mode's energy equally.", "known_error": "They weren't checked against measurements. In four cells of various glasses, VASP's wavenumbers agreed within about 5 cm⁻¹ (root mean square). So small a cell describes the lowest band poorly, and overstates a localised mode's participation ratio.", "columns": ["per cent of the modes", "their mean diffusivity in mm²/s", "per cent of the conductivity at 300 K", "their mean participation ratio at Γ", "per cent of the infrared intensity at Γ, by the Born charges of cells 1 and 3"], "by_wavenumber_per_cm": {"0 to 200": [14.4, 0.904, 41.0, 0.37, 0.7], "200 to 400": [29.5, 0.537, 43.5, 0.46, 3.3], "400 to 600": [23.3, 0.246, 12.4, 0.34, 10.3], "600 to 800": [12.7, 0.091, 1.7, 0.16, 27.9], "800 to 1000": [15.3, 0.105, 1.4, 0.15, 48.9], "1000 to 1200": [2.8, 0.047, 0.1, 0.07, 5.1], "1200 to 1400": [0.3, 0.002, 0.0, 0.01, 0.6], "1600 to 1800": [0.1, 0.0, 0.0, 0.01, 0.0], "1800 to 2000": [0.2, 0.013, 0.0, 0.01, 1.8], "2000 to 2200": [0.8, 0.0, 0.0, 0.01, 0.9], "2200 to 2400": [0.3, 0.0, 0.0, 0.01, 0.2], "2400 to 2600": [0.1, 0.0, 0.0, 0.01, 0.0], "3200 to 3400": [0.1, 0.0, 0.0, 0.01, 0.0], "3400 to 3600": [0.2, 0.0, 0.0, 0.01, 0.2]}}, "run_times": ["r²SCAN+rVV10 relaxation, perturbation theory with a field and Allen–Feldman sums in our DFT code, 2 runs (103 atoms): 766 to 783 s each on 16 vCPUs (AMD EPYC).", "r²SCAN+rVV10 relaxation, perturbation theory and Allen–Feldman sums in our DFT code, 4 runs (102 to 106 atoms): 549 to 685 s each on 16 vCPUs (AMD EPYC)."]}